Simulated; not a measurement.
{"formula": "Sr2NiFeO6", "space_group": "Fm-3m", "property": "orbital make-up of the electronic states", "method": {"name": "r²SCAN+U (U = 2.4 eV on Ni and 2.5 eV on Fe), with Löwdin's projections of the states", "program": "our DFT code", "known_error": "In our tests on eleven compounds of Cr to Ni, VASP's U, which acts on other orbitals than our DFT code's, gave the d states 1 to 9 points more of the valence edge, in one made the lowest empty state another band's, and moved the d states' centre up by up to 0.4 eV and the anion's p down by up to 0.6 in the five where those were compared, while another choice of orbitals often changes a share by 10 to 60% of itself."}, "notes": ["Our DFT code projects the states on free atoms' orbitals, made orthogonal by Löwdin's method, and our own script averages over energy, so counts and shares are approximate.", "A shell's centre is the mean energy of the middle 80% of its filled states, over all its element's atoms, and its marks are the means around their 10% and 90% points. Its count includes its share of the bonds, so a formally empty shell has one too.", "What a shell has below the lowest energy that is counted, as in the 2s bands of N, O and F, is left out, so its count can be short.", "Energies are from the Fermi level, and states are counted down to −12 eV. A shell may have gaps between its marks, so its centre is a mean and needn't be a level. Weight in a distant band can pull a mark far out, and the centre too.", "The U lowers the filled states of the shell that it acts on and raises the empty ones, so these figures depend on its size.", "Densities of states are of both spins, and are converged to about 5%, except beside narrow peaks and in dips. Those at the Fermi level are averaged over about 0.1 eV, so beside a steep edge they take in its tail.", "The rest of the states lies in shells that aren't named, such as most elements' outer s, or in no orbital, as between the atoms. Most metals' empty p shells aren't projected on, so their neighbours' counts and shares take in part of that weight.", "The empty d shell of Sr is projected on for the shares, and not for the counts.", "The d shell of Sr is wide enough to take in part of the neighbours' states, so its weight at the Fermi level can be too high.", "The remaining notes are on the crystal's structure and ground state.", "r²SCAN+U can choose the wrong magnetic order, or give one to a crystal that really has none."], "caution": "The crystal's structure or ground state is in some doubt; see the notes after the results.", "values": {"filled_shells": {"Ni 3d": {"electrons_per_atom": 8.0, "centre_eV": -3.58, "lower_mark_eV": -5.3, "upper_mark_eV": -1.0}, "Fe 3d": {"electrons_per_atom": 5.6, "centre_eV": -5.66, "lower_mark_eV": -6.8, "upper_mark_eV": -2.1}, "O 2p": {"electrons_per_atom": 5.1, "centre_eV": -2.26, "lower_mark_eV": -5.2, "upper_mark_eV": -0.4}}, "states_at_the_fermi_level_per_eV_per_atom": 0.35, "mean_states_per_eV_per_atom_in_ranges_from_the_fermi_level": {"−1.5 to 0 eV": 1.07, "−0.3 to 0 eV": 0.56, "0 to 0.3 eV": 0.22, "0 to 1.5 eV": 0.12}, "shares_at_the_fermi_level_percent": {"O 2p": 91, "Ni 3d": 4, "Fe 3d": 2, "Sr 4d": 1, "the rest": 2}, "states_at_the_fermi_level_per_eV_per_atom_of_its_element": {"Sr 4d": 0.02, "Ni 3d": 0.14, "Fe 3d": 0.067, "O 2p": 0.53}}, "structure": {"cell": {"a": 7.653}, "sites": [["Sr", "8c", 0.25, 0.25, 0.25], ["Ni", "4a", 0, 0, 0], ["Fe", "4b", 0.5, 0.5, 0.5], ["O", "24e", 0.2528, 0, 0]], "relaxed_in": "r²SCAN+U (U = 2.4 eV on Ni and 2.5 eV on Fe)", "starting_structure": "a calculated one from the Alexandria database"}, "ground_state": {"method": "r²SCAN+U", "program": "our DFT code", "energy_above_hull_meV_per_atom": 61, "magnetic_order": "ferromagnetic"}, "notes_on_the_results": {"notes": ["Within 1.5 eV of the Fermi level the density of states, per eV and atom and averaged over about 0.1 eV, is highest (1.42) at −1.10 eV. It stays above half of that from −1.88 to −0.23 eV, which reaches beyond those 1.5 eV. Within 1.5 eV of the Fermi level it is lowest (0.067) at +0.90 eV.", "The remaining notes are on the crystal's structure and ground state.", "The electrons with a U may settle in several states, and this is the lowest that a search found in this cell.", "The crystal comes out as a metal with its U, which suits insulators: a U favours moments, and an order of charges or orbitals that would open a gap can be missed."]}, "run_times": {"this_property": ["Our DFT code, r²SCAN+U single point with density of states, 3 runs (10 atoms, 15×15×15 k-mesh for the density of states, spin-polarised): from 11 s (8×8×8 k-mesh) to 30 s (12×12×12 k-mesh) on 16 vCPUs (AMD EPYC), summing to 61 s.", "Of these, the runs added for the analysis of the shells (methods run: r²SCAN+U) used 2.9 vCPU-minutes.", "Of these, the runs added for the analysis of the Fermi level (methods run: r²SCAN+U) used 13 vCPU-minutes.", "A calculation may also rest on runs that weren't added for it."]}}